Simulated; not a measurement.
{"formula": "CuNi2SeS2", "space_group": "Cmc2_1", "property": "Bader charges", "method": {"name": "r²SCAN, with Bader's analysis of the density", "program": "our DFT code", "known_error": "In our tests on over 100 crystals, our DFT code's and VASP's mean charges of an element differed by 0.01 e in the median, and by about 0.3 e at most, in perchlorates, where our DFT code's match a calculation with all the electrons."}, "notes": ["A Bader charge is not an oxidation state: in a salt it's usually smaller, and in an alloy it also counts how the atoms share the space.", "Our own script averages the atoms' charges, and gives any maximum of the density on a bond between two like atoms of a non-metal or metalloid to those atoms.", "Electrons between the atoms, as in an electride, count as an atom's unless the density has a maximum there.", "The remaining notes are on the crystal's structure and ground state.", "Without a U, r²SCAN can turn an insulating sulfide or selenide with moments into a metal, as r²SCAN did GaV₄S₈ in our tests, though most such metals had no gap in HSE06 either.", "r²SCAN can give a metal moments that are too large, or that the real one lacks, and can choose the wrong order."], "values": {"mean_charges_e": {"Cu": 0.55, "Ni": 0.66, "Se": -0.48, "S": -0.7}, "mean_basin_volumes_Å3": {"Cu": 13.4, "Ni": 12.5, "Se": 24.6, "S": 21.3}}, "structure": {"cell": {"a": 10.837, "b": 6.172, "c": 6.313}, "sites": [["Cu", "4a", 0, 0.1812, 0], ["Ni", "8b", 0.1744, 0.3594, 0.4898], ["Se", "4a", 0, 0.1872, 0.6239], ["S", "8b", 0.1739, 0.3206, 0.1388]], "relaxed_in": "r²SCAN", "starting_structure": "a calculated one from the Alexandria database"}, "ground_state": {"method": "r²SCAN", "program": "our DFT code", "energy_above_hull_meV_per_atom": 80, "magnetic_order": "antiferromagnetic"}, "run_times": {"this_property": ["Our DFT code, r²SCAN single point with Bader charges (12 atoms, 432 k-points, spin-polarised): 2.7 min on 16 vCPUs (AMD EPYC)."]}}